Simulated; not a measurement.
{"formula": "BaHfF6", "space_group": "R-3m", "property": "relaxed structure and formation energy", "method": {"name": "r²SCAN", "program": "dft", "known_error": "On oxides and halides in our tests, it missed measured formation enthalpies by 0.07 eV per atom and volumes by 1% on average. Its competing phases and elements may have used any of our builds. Put on one zero, their energies agreed within 0.13 meV per atom in nine of ten, but about one magnetic run in fifty ended in another state."}, "notes": ["A learned potential took the relaxation's first steps, and DFT finished it. No distortion of lower symmetry was looked for, except any that an order of spins or orbitals brings, so the crystal may be unstable against one.", "The values with spin–orbit coupling rest on a further run, with no atom moved. All the others leave it out.", "The hull is built from a list of measured and predicted phases of these elements, in the same method. Most of those were relaxed by a learned potential and then loosely by DFT, which in a few left the potential's cell as it was.", "In our tests the cohesive energies of 22 transition metals missed by 0.4 eV per atom on average, and a compound carries its elements' errors in proportion.", "The formation energy is relative to bcc Ba, hcp Hf and F₂ molecules.", "The gap of a halide in r²SCAN is typically 25 to 35% too narrow, by our tests."], "caution": "Some of these results are doubtful; see the notes after them.", "structure": {"cell": {"a": 7.537, "c": 7.525}, "sites": [["Ba", "3a", 0, 0, 0], ["Hf", "3b", 0, 0, 0.5], ["F", "18h", 0.1204, 0.8796, 0.6643]], "relaxed_in": "r²SCAN", "before_relaxation": {"source": "a calculated one from the Alexandria database", "space_group": "R-3m", "cell": {"a": 7.639, "c": 7.641}, "sites": [["Ba", "3a", 0, 0, 0], ["Hf", "3b", 0, 0, 0.5], ["F", "18h", 0.1197, 0.8803, 0.6617]]}}, "values": {"formation_energy_eV_per_atom": -4.156, "energy_above_hull_meV_per_atom": 36, "cohesive_energy_eV_per_atom": 5.86, "band_gap_eV": 7.83, "gap_is_direct": true, "least_direct_gap_eV": 7.83, "density_g_per_cm3": 5.78, "volume_Å3_per_atom": 15.42, "magnetic_order": "none", "formation_energy_with_spin_orbit_eV_per_atom": -4.154, "band_gap_with_spin_orbit_eV": 7.82, "least_direct_gap_with_spin_orbit_eV": 7.82, "dimensions_of_bonding": 3, "is_polar": false, "nearest_neighbours_Å": {"Hf–F": 2.0, "Ba–F": 2.78}, "neighbours": {"Ba": "12 F (6 at 2.78 and 6 at 2.98 Å)", "Hf": "6 F at 2.00 Å [HfF₆ octahedron, angles 86 to 94°]", "F": "1 Hf at 2.00 Å and 2 Ba at 2.78 and 2.98 Å"}, "shortest_distances_of_other_pairs_Å": {"Ba–Hf": 3.76}, "lowest_mixture_of_other_formulas": [{"formula": "Ba2HfF8", "space_group": "Pnma", "share_of_atoms": 0.688, "formation_energy_eV_per_atom": -4.231, "structure_is_by_analogy": true}, {"formula": "HfF4", "space_group": "P4_2/m", "share_of_atoms": 0.312, "formation_energy_eV_per_atom": -4.076, "structure_is_by_analogy": true}], "energy_above_that_mixture_meV_per_atom": 27}, "notes_on_the_results": {"notes": ["Through its 12 F, Ba shares faces with 2 Hf, edges with 6 Ba, and corners with 6 Hf. Through its 6 F, Hf shares faces with 2 Ba, and corners with 6 Ba.", "The crystal lies 36 meV per atom above another structure of this formula, one built by analogy with a form of BaZrF₆, in space group P2_1/c. That structure has a formation energy of −4.192 eV per atom and 14.1 Å³ per atom, and is listed with 32 atoms in its primitive cell. On its own mesh of k-points, that structure's gap is 8.1 eV in r²SCAN.", "The HfF₄ in the mixture lies 6 meV per atom below a measured form, which is in space group C2/c (COD 1539700).", "The relaxed crystal is itself among the listed phases, one built by analogy with a form of BaTiF₆.", "No moments survive from a start with parallel spins.", "The band gap is direct, at Γ."]}, "run_times": {"relaxation_and_ground_state": ["The learned potential PET-MAD, first guess at the structure, which DFT may not use (8 atoms): 9 s on 4 vCPUs (Intel Xeon).", "r²SCAN single point, 3 runs (8 atoms): from 5 s (54 k-points) to 11 s (108 k-points, spin-polarised) on 4 vCPUs (AMD EPYC), summing to 24 s.", "r²SCAN relaxation (8 atoms, 108 k-points, 6 steps): 10 s on 4 vCPUs (AMD EPYC).", "r²SCAN single point with band energies, 2 runs (8 atoms, 108 k-points): 7 s (bands at 21 k-points) and 16 s (bands at 65 k-points) on 4 vCPUs (AMD EPYC).", "r²SCAN+SOC single point with band energies (8 atoms, 54 k-points, bands at 8 k-points): 9 s on 4 vCPUs (AMD EPYC).", "Together these used 5.0 vCPU-minutes."]}}